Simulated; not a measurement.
{"step": "MoO2Cl2* + AlH3* → AlH3Cl* + MoO2Cl*", "face": "Mo(110)", "about": "Part of a network of reactions for the thermal atomic layer deposition of Mo on itself. The slab was cut from the crystal at rev-vdW-DF2's lattice (a = 3.149 Å), and is 6.7 Å thick, with its lowest 50% of atoms held. In rev-vdW-DF2's tests of this slab with Cl, CO and an adatom, a finer k-mesh than the energies' moved an energy of adsorption by up to 0.03 eV (1.5%), a wider cell (where the site was the same) by 0.02 eV (0.8%), and more held layers by 0.02 eV (0.9%), where the percentages are of those energies' mean size. ", "method": "Plane-wave PAW DFT in our DFT code. rev-vdW-DF2 made the structures and vibrations, from starts that learned potentials proposed, and r²SCAN+rVV10, optB88-vdW and RPBE are single points on those structures. optB88-vdW is close kin to rev-vdW-DF2, so their agreement shows little, and RPBE has no dispersion, so it binds large fragments too weakly. A star marks what is adsorbed. Each fragment is alone in its cell on a clean face, where a film that grows is crowded and rough. Energies are electronic, with no zero-point energy unless they say so. The slab is Mo64, with its lowest 32 atoms held, in a cell of 1.12 nm² by 22.5 Å, with a dipole correction. Its k-mesh is 2×2 shifted for structures and 3×3 for energies, which are extrapolated from a Gaussian smearing of 0.2 eV. Each energy had a search for lower electronic states. rev-vdW-DF2's also tested for a magnet, and the other methods have spin only where it found one. Wavenumbers are with the slab held still, so by the reduced mass the stretch of a bond to one of its atoms is too low, by up to about half where that atom is much the lighter. Reactants and products are each at their lowest found, and apart, from runs that aren't among those timed here. For a metal complex that any cycle doses, a whole silane, H2, O2, O3 and N2O, that is only among the forms in which it lands from the gas. Atoms count as bonded within 1.22 times the sum of their covalent radii plus 0.1 Å, and hollows of different stacking aren't told apart.", "search": "The learned potential PET-MAD began 36 scans and 80 guesses with the bonds half made, and refined the lowest. Another learned potential climbed from 32 copies of the lowest tops. DFT tried 1 of the lowest paths, and a lower one may exist. Moves between sites and conformers are taken to be faster than the step. One calculator jumped between all these structures, which is the likely cause of any warning on its trajectory's energy.", "known_errors": ["Against 15 barriers of small molecules on Ru, Rh, Ir and NiAl, derived from measurements (three are those of functionals that match molecular beams, one of them RPBE), the mean absolute error was 0.41 eV (46% of the mean size) in rev-vdW-DF2, 0.50 (55%) in r²SCAN+rVV10, 0.35 (39%) in optB88-vdW and 0.16 (18%) in RPBE. On average rev-vdW-DF2 put the 7 from the gas 0.56 eV (77%) too low, the 5 splittings on the surface 0.29 eV (31%) too low and the 3 recombinations 0.28 eV (22%) too high. In rev-vdW-DF2, 29 differences between them of over 0.2 eV (0.87 on average) were 58% off, and 86% had the right sign. So rev-vdW-DF2 missed our pass mark (0.2 eV and 25%, with differences under 50% off and 85% right in sign). RPBE met it. Trends between faces are barely tested. No measured case had a halogen, a precursor or a large ligand, or was on Mo or a silicide.", "In all 26 whole reactions that were checked against tabulated enthalpies (of metal halides, carbonyls and RuO₄), all four methods put the way from the gaseous precursor to the film too far uphill, by a mean 1.6 to 1.9 eV a molecule (47% to 57% of the mean size). Their spread doesn't show this error, and how it's shared among the steps is unknown.", "A random 162 steps were searched again on PET-MAD alone, about three times as hard and from another seed. In rev-vdW-DF2 its top was over 0.1 eV lower (about 14% of a typical barrier) in 24, and that much higher in 11. Only 10 of the lower ones were converged saddles that lead to the products, and those were at most 0.5 eV lower.", "As a test of the program alone, VASP made r²SCAN+rVV10 single points on the same structures for 1099 steps of smaller fragments without spin. Its barriers differed from our DFT code's by a mean 0.004 eV (0.6% of their mean size), and by at most 0.03."], "outcome": "On the lowest proposed path DFT couldn't converge this step's saddle, so the barrier is only an estimate, which may be too high or too low. The top is no stationary point: DFT relaxed it with its reacting coordinates held where PET-MAD's path was highest, and with springs on any other bond within the adsorbate that was about to part. ", "reaction_energy_eV": {"rev-vdW-DF2": 0.12, "r²SCAN+rVV10": 0.07, "optB88-vdW": 0.1, "RPBE": -0.25, "range": "0.37 eV, 274% of their mean size (0.05 eV without RPBE)", "signs": "differ, but only by RPBE's"}, "in_rev-vdW-DF2": {"apart": {"MoO2Cl2*": "Mo to 4 Mo; Cl to 3 Mo; Cl to 2 Mo; O to 3 Mo; O to 2 Mo", "AlH3*": "Al to 3 Mo; H to 1 Mo (×2)", "AlH3Cl*": "Al to 3 Mo; H to 1 Mo (×2); H to 3 Mo", "MoO2Cl*": "Mo to 4 Mo; Cl to 1 Mo; O to 3 Mo (×2)"}, "at_the_top": {"bonds_to_the_slab_Å": {"Mo1–Mo(s)": [2.59, 2.61, 2.66, 3.39], "Cl2–Mo(s)": [2.52, 2.75], "Cl3–Mo(s)": [2.55, 2.62, 2.72], "O4–Mo(s)": [1.98], "O5–Mo(s)": [2.06, 2.19], "Al6–Mo(s)": [2.61, 2.68, 2.72], "H7–Mo(s)": [1.98], "H8–Mo(s)": [1.88, 1.93, 1.99], "H9–Mo(s)": [1.9]}, "own_bonds_Å": {"Mo1–Cl3": 2.85, "Mo1–O4": 1.85, "Mo1–O5": 1.94, "Al6–H7": 1.75, "Al6–H8": 1.9, "Al6–H9": 1.84}, "bader_charge_e": -2.48, "bader_charges_e": {"Mo1": 1.07, "Cl2": -0.65, "Cl3": -0.61, "O4": -0.94, "O5": -1.05, "Al6": 1.34, "H7": -0.58, "H8": -0.5, "H9": -0.56}, "work_function_eV": {"clean": 4.84, "with_it": 4.42}, "d_band_centre_of_the_bonded_atoms_when_clean_eV": -0.21, "largest_move_of_a_slab_atom_Å": 0.21, "wavenumbers_cm-1": "62i 80 93 99 117 154 162 179 194 203 214 235 251 289 392 393 421 527 564 673 702 791 828 1013 1224 1308 1542"}}, "doubts": ["Some of these results are doubtful; see the notes after them."], "notes_on_the_results": {"doubts": ["AlH3Cl* is 0.12 eV higher in rev-vdW-DF2 in the lowest pose found with no bond past the usual limit."]}, "run_times": ["a search for a fragment's poses with the learned potential PET-MAD (69 atoms): 303 s on 16 vCPUs (AMD EPYC).", "a search for a step's saddles with the learned potential PET-MAD (73 atoms): 1,399 s on 16 vCPUs (AMD EPYC).", "rev-vdW-DF2 search for a saddle and its ends in our DFT code, with the learned potential PET-MAD choosing the steps (73 atoms): 3,393 s on 16 vCPUs (Intel Xeon).", "rev-vdW-DF2 relaxation of a slab in our DFT code (64 atoms): 29 s on 16 vCPUs (AMD EPYC).", "rev-vdW-DF2 single point on a slab in our DFT code, with a search for lower electronic states, 3 runs (64 to 73 atoms): 19 to 358 s each on 16 vCPUs (AMD EPYC).", "r²SCAN+rVV10 single point on a slab in our DFT code, with a search for lower electronic states, 2 runs (64 to 73 atoms): 123 to 173 s each on 16 vCPUs (AMD EPYC).", "optB88-vdW single point on a slab in our DFT code, with a search for lower electronic states, 2 runs (64 to 73 atoms): 37 to 63 s each on 16 vCPUs (AMD EPYC, Intel Xeon).", "RPBE single point on a slab in our DFT code, with a search for lower electronic states, 2 runs (64 to 73 atoms): 32 to 114 s each on 16 vCPUs (AMD EPYC, Intel Xeon).", "searches for saddles and their ends with a learned potential, and not DFT (73 atoms): 27 s on one shared H100.", "rev-vdW-DF2 force constants of an adsorbate by finite differences in our DFT code, 2 runs (73 atoms): 325 to 514 s each on 16 vCPUs (AMD EPYC)."]}